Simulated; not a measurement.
{"formula": "Bi4Cu4S9", "space_group": "Pnma", "property": "point defect", "of": {"defect": "O on S's site", "site": ["S", "4c", 0.0303, 0.25, 0.8842]}, "method": {"name": "r²SCAN supercell at one k-point, searched from several starting structures in PBEsol, corrected for its size, and set against HSE06's band edges", "program": "VASP 6.6.1, with our DFT code for the band edges and the permittivity, and pydefect 0.10.1 for the correction"}, "notes": ["O₂ is taken as no richer than at 1000 K and 1 bar, and all else is at 0 K.", "An electron that might trap itself beside it wasn't sought. Only the nearest neighbours are listed, so longer bonds may be left out.", "The remaining notes are on the crystal's structure and ground state.", "The ground state's band edges weren't searched for again with spin–orbit coupling, so its gap with that may be too wide. The ground state's two gaps alone don't show whether spin–orbit coupling has inverted the bands.", "r²SCAN puts Cu's and Ag's filled d levels too high, so such a compound's gap is typically 0.6 to 1.1 eV too narrow, and can close.", "With spin–orbit coupling a gap in r²SCAN is usually too narrow, unless the bands are inverted, so it needn't be nearer the real one than the gap without."], "caution": "Some of these results are doubtful; see the notes after them.", "structure": {"cell": {"a": 31.896, "b": 3.924, "c": 11.616}, "sites": [["Bi", "4c", 0.0275, 0.25, 0.1302], ["Bi", "4c", 0.2205, 0.25, 0.8524], ["Bi", "4c", 0.3918, 0.25, 0.2644], ["Bi", "4c", 0.4097, 0.25, 0.896], ["Cu", "4c", 0.0153, 0.25, 0.5816], ["Cu", "4c", 0.1362, 0.25, 0.1122], ["Cu", "4c", 0.1947, 0.25, 0.5657], ["Cu", "4c", 0.3053, 0.25, 0.6575], ["S", "4c", 0.0203, 0.25, 0.3691], ["S", "4c", 0.0303, 0.25, 0.8842], ["S", "4c", 0.0857, 0.25, 0.6089], ["S", "4c", 0.1435, 0.25, 0.9195], ["S", "4c", 0.154, 0.25, 0.4027], ["S", "4c", 0.1899, 0.25, 0.2473], ["S", "4c", 0.2628, 0.25, 0.5068], ["S", "4c", 0.3165, 0.25, 0.1733], ["S", "4c", 0.4023, 0.25, 0.6683]], "relaxed_in": "r²SCAN", "starting_structure": "a measured one from the Crystallography Open Database"}, "values": {"host_band_gap_eV": 1.55, "stable_charges": [0, -2], "transition_levels": [{"charges": "0/-2", "above_valence_band_eV": 1.4, "below_conduction_band_eV": 0.15}], "formation_energy_with_fermi_level_at_valence_band_top_eV": {"0": 0.5, "-1": 2.07, "-2": 3.3}, "formation_energy_with_fermi_level_in_mid_gap_eV": 0.5, "growth_for_these_energies": {"favours_the_defect": "most", "chemical_potentials_from_elements_at_0_K_eV": {"O": -2.03, "S": -0.42}, "in_equilibrium_with": ["the phases into which the crystal would decompose, in its place", "solid Bi₂S₃ from the Materials Project", "solid Cu₃S₂ (structure by analogy)", "solid CuS from our own calculations", "solid BiCuOS from OQMD"]}, "capture_of_a_carrier": {"charge_before": -2, "captures": "hole", "zero_phonon_line_eV": 1.23, "relaxation_energy_eV": 0.64, "mean_phonon_energy_meV": null, "huang_rhys_factor": null, "classical_barrier_to_nonradiative_capture_eV": null, "emission_peak_if_radiative_eV": 0.59, "emission_width_at_300_K_eV": 0.43}}, "ground_state": {"method": "r²SCAN", "program": "our DFT code", "energy_above_hull_meV_per_atom": 17, "magnetic_order": "none"}, "notes_on_the_results": {"notes": ["Charges from +2 to −2 were calculated, in a supercell of 204 atoms whose images lie 11.6 Å apart. There, at one mean-value k-point, away from Γ, VASP relaxed 20 defect structures with PBEsol, and then, with r²SCAN, the best at each charge that the defect held. A relaxation stops, often at its first step in the second functional, once it is predicted to gain under 4 meV more in the first or 8 meV in the second, and that gain is counted. One that runs out of steps may have up to 50 meV left. The size correction (after Kumagai and Oba) uses a static permittivity of 22 to 103 by axis. Of three sites it is on the one that is lowest at a charge of 0, by 0.82 and 1.02 eV in PBEsol. Its other charges were started only there, and on another site its levels may differ. Of the nine sites that S has, only three were calculated.", "Aligned by the mean electrostatic potential, HSE06's valence-band top lies 0.62 eV below r²SCAN's, and its conduction-band bottom 0.01 eV below r²SCAN's, whose gap is 0.94 eV with the supercell's settings. These values leave out spin–orbit coupling, which narrows the ground state's gap by 0.48 eV. Unless it is said below, a deep level stays put while those edges move, so its depth changes by that edge's shift.", "The level (0/−2) takes more than one electron at once (negative U), and there the charge −1 lies 0.17 eV higher.", "At a charge of 0, it has 3 Bi at 2.24 to 2.39 Å, where S had 3 Bi at 2.70 to 2.86 Å, and lies 0.7 Å off the site. At a charge of −2, it has 3 Bi at 2.18 to 2.39 Å, where S had 3 Bi at 2.70 to 2.86 Å (of which 1 Bi is now 3.85 Å away), and lies 1.4 Å off the site.", "These energies put the crystal 17 meV per atom above its competing phases of other formulas, which is within the functional's error, so it is taken as level with them, which narrows the chemical potentials' range or fixes them.", "At a charge of −2 the defect can capture a hole from the valence-band top, which frees 1.23 eV. The atoms then rearrange, by 14.3 amu^½ Å in mass-weighted distance, and give 0.64 eV to phonons, so the emission peaks at 0.59 eV. Of that relaxation, 0.04 eV is the correction for the cell's size, mostly for the ions' polarisation beyond it. The motion and its forces are only those within the cell. An atom moves by 1.5 Å or more, so that distance is too long if a like site lies nearer. By the forces that set off that motion, the phonons' mean energy is 11 meV, and so the Huang–Rhys factor is 57. That makes the band 0.20 eV wide at half its height in the cold, and 0.43 eV at 300 K. The two states' parabolas cross 0.14 eV up, which is the classical barrier to capture without light. Any error in HSE06's gap passes into these energies. This capture is at the level (−1/−2), 1.23 eV above the valence-band top and 0.31 eV below the conduction-band bottom. That isn't among the levels above, since the state at a charge of −1 misses being stable by 0.17 eV where it comes nearest. In that state, with one unpaired electron and 48% of the atoms' spin on four Bi, it has 3 Bi at 2.24 to 2.36 Å, where S had 3 Bi at 2.70 to 2.86 Å, and lies 0.7 Å off the site. One pair of parabolas doesn't describe so long a move, so the phonons' energy, the Huang–Rhys factor and the barrier can't be trusted. In our tests in GaN, this method's emission peaks were 0.15 to 0.9 eV too low.", "That near the conduction-band bottom, and at so high a charge, (0/−2) may not lie in the gap at all, given the error of the correction for the cell's size.", "These numbers aren't settled, and are only for information. With the Fermi level at the valence-band top, the formation energy came out at 1.56 eV at a charge of +2.", "The remaining notes are on the crystal's structure and ground state.", "Learned potentials relaxed some other structures of this formula and put them higher, and DFT didn't calculate them, so one may still be lower."], "on_the_method": {"known_error": "This sort of defect wasn't checked systematically, but donors' levels deeper than 0.1 eV were 0.4 eV from measured ones on average, and anion vacancies' 0.6 eV; formation energies were 0.5 eV off for Schottky and Frenkel pairs, nearly all in halides, and a like calculation of neutral oxygen vacancies was 0.8 eV off."}}, "run_times": {"this_property": ["Our DFT code, r²SCAN single point (68 atoms, 10 k-points): 23 s on 16 vCPUs (AMD EPYC).", "Our DFT code, HSE06 single point with band energies (68 atoms, 6 k-points, bands at 3 k-points): 16 min on 32 vCPUs (Intel Xeon).", "Our DFT code, r²SCAN single point with band energies (68 atoms, 16 k-points, bands at 4 k-points): 26 s on 16 vCPUs (AMD EPYC).", "Our DFT code, r²SCAN DFPT Γ-point phonons, permittivity and Born charges with their ground state (68 atoms, 20 k-points, 88-point k-mesh for the density and further k-points of its own for the field's response): 23 min on 32 vCPUs (AMD EPYC).", "pydefect, finite-size charge corrections, 24 runs: 4 to 23 s each on 4 vCPUs, summing to 2.6 min.", "Its runs, timed or not, include those on the perfect crystal, and any on an element, but not those behind its hull of competing phases."]}}